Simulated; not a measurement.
{"formula": "KMnHP3O10", "space_group": "C2/c", "property": "surface energy and band edges", "of": {"face": "(1 1 0)", "termination": "half a plane of MnH, with K at 0.33 Å beneath it as cut"}, "method": {"name": "r²SCAN+U (U = 1.7 eV on Mn) on a slab, with HSE06 for the band edges that are marked so", "program": "dft", "known_error": "Magnets with a gap are untested, and on ten faces of other crystals ionisation energies were on average 0.8 eV too low in r²SCAN and 0.4 eV off in HSE06, and up to 1.7 and 1.1 too low. No slab in those tests had a U."}, "notes": ["The slab was started in the crystal's magnetic order, and no other was tried at the face.", "The moments are sizes, for each element's outermost atoms, however deep those lie. Each is within a sphere whose radius is about 0.4 of its atom's shortest bond, so a change in that bond at the face changes the value by that alone.", "The cut leaves half of one plane on each side, and a face that ends in a whole plane can have very different values.", "The cut breaks 15.3 K–O (2.98 to 3.54 Å), 4.6 Mn–O (1.92 to 2.15 Å) and 1.5 H–O (1.20 Å) bonds per nm², for the two new faces together.", "The slab is bare and stoichiometric. A learned potential (PET-OMat) chose its cut and starting positions, from which r²SCAN+U relaxed it, with its middle held. A reconstruction may have been missed.", "The remaining notes are on the crystal's structure and ground state.", "In our tests on oxides, the gap in r²SCAN with a U missed measured ones by 0.5 eV on average, and was about as often too wide as too narrow.", "r²SCAN+U can choose the wrong magnetic order, or give one to a crystal that really has none."], "caution": "Some of these results are doubtful; see the notes after them.", "structure": {"cell": {"a": 12.197, "b": 8.177, "c": 9.253, "beta": 109.55}, "sites": [["K", "4e", 0, 0.0503, 0.25], ["Mn", "4c", 0.25, 0.25, 0], ["H", "4d", 0.25, 0.25, 0.5], ["P", "4e", 0, 0.6289, 0.25], ["P", "8f", 0.2078, 0.431, 0.294], ["O", "8f", 0.0654, 0.278, 0.8911], ["O", "8f", 0.0842, 0.4908, 0.6999], ["O", "8f", 0.18, 0.2859, 0.3788], ["O", "8f", 0.2161, 0.0599, 0.1], ["O", "8f", 0.2367, 0.1127, 0.8242]], "relaxed_in": "r²SCAN+U (U = 1.7 eV on Mn)", "starting_structure": "a calculated one from the Materials Project", "slab": {"atoms": 192, "thickness_A": 20.0, "surface_cell": {"a": 9.25, "b": 14.68, "gamma": 73.9}}}, "values": {"surface_energy_J_per_m2": 0.5, "ionisation_energy_eV": 6.39, "electron_affinity_eV": 5.39, "ionisation_energy_hse06_eV": 7.4, "electron_affinity_hse06_eV": 4.76, "gap_at_face_eV": 1.0, "tensile_surface_stress_averaged_over_directions_N_per_m": 0.5, "outer_atoms_move_out_from_slab_middle_A": {"Mn": -0.86, "H": -1.7}, "moment_within_spheres_of_topmost_atoms_μB": {"Mn": 3.92}, "their_moment_within_spheres_in_the_crystal_μB": {"Mn": 3.37}}, "ground_state": {"method": "r²SCAN+U", "program": "dft", "energy_above_hull_meV_per_atom": 0, "magnetic_order": "antiferromagnetic"}, "notes_on_the_results": {"notes": ["Relaxing moves H atoms by up to 1.9 Å, so the values are of a face that has rearranged, and may no longer end as it was cut.", "The gap at the face isn't converged with thickness: a thinner slab's is at most 0.63 eV.", "In HSE06 the crystal and the slab may have their open shells in different states, so its band edges are less sure.", "The surface stress isn't converged with thickness: a thinner slab gives 0.1 N/m.", "In the slab's middle, the orbitals that have a U started from the crystal's own filling. Near its faces they went on from a thinner slab's, which had started from that too. The free atoms were slightly shaken. Some or all of the outer Mn ions ended in another filling than the crystal's. The outer ions' other fillings weren't searched, and one may lie lower."]}, "run_times": {"this_property": ["The learned potential PET-OMat, first guess at the structure, which DFT may not use (64 atoms): 23 s on 4 vCPUs (AMD EPYC).", "The learned potential PET-OMat, screening and relaxations of candidate slabs, 8 runs: from 8 s (at most 96 atoms) to 38 min (at most 200 atoms, 12 faces) on 16 vCPUs, summing to 73 min.", "r²SCAN+U relaxation in a fixed cell, 10 runs (spin-polarised): from 2.1 min (64 atoms, 18 k-points, 10 steps) to 17 min (192 atoms, 6 k-points, cell with vacuum, 11 steps) on 16 vCPUs (AMD EPYC), summing to 69 min.", "r²SCAN+U single point, 15 runs (spin-polarised): from 22 s (64 atoms, 18 k-points) to 9.9 min (128 atoms, 21 k-points, cell with vacuum) on 16 vCPUs (AMD EPYC), summing to 46 min.", "r²SCAN+U single point (192 atoms, 25 k-points, spin-polarised, cell with vacuum): 22 min on 32 vCPUs (AMD EPYC).", "r²SCAN+U single point with band energies, 3 runs (spin-polarised): from 18 s (64 atoms, 12 k-points, bands at 1 k-point) to 14 min (192 atoms, 6 k-points, bands at 17 k-points, cell with vacuum) on 16 vCPUs (AMD EPYC), summing to 27 min.", "HSE06 single point with band energies (64 atoms, 12 k-points, bands at 1 k-point, spin-polarised): 46 s on 32 vCPUs (AMD EPYC).", "HSE06 single point, 2 runs (128 atoms, spin-polarised, cell with vacuum): 67 min (2 k-points) and 6.9 h (4 k-points) on 32 vCPUs (Intel Xeon).", "Together these used 325 vCPU-hours.", "These runs were for 4 cuts of its faces together."]}}